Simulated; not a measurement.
{"formula": "Sr2NiAuAs2", "space_group": "P-6m2", "property": "plasma frequency and Fermi velocity", "method": {"name": "r²SCAN", "program": "The DFT code and BoltzTraP2 26.3.1", "known_error": "In our tests on 28 metals, its plasma frequencies missed the measured ones by 13% in the median and were mostly too high, most of all in the magnets Fe and FeSn, at 1.7 and 2.6 times the measured."}, "notes": ["BoltzTraP2 interpolated the bands from 728 irreducible k-points. The sums over the Fermi surface are at 300 K, without spin–orbit coupling. The plasma frequency is Drude's, unscreened. All electrons are taken to have one mean free path λ, which isn't calculated. Correlations that make electrons heavier are left out."], "structure": {"cell": {"a": 4.282, "c": 8.834}, "sites": [["Sr", "2g", 0, 0, 0.2377], ["Ni", "1c", "1/3", "2/3", 0], ["Au", "1f", "2/3", "1/3", 0.5], ["As", "1d", "1/3", "2/3", 0.5], ["As", "1e", "2/3", "1/3", 0]], "relaxed_in": "r²SCAN", "starting_structure": "a calculated one from the Open Quantum Materials Database"}, "values": {"plasma_frequency_eV": 3.32, "rms_fermi_velocity_1e5_m_per_s": 5.1, "resistivity_times_mean_free_path_1e-16_ohm_m2": 27.2, "lowest_plasma_frequency_eV": 0.44, "highest_plasma_frequency_eV": 4.06, "resistivity_times_mean_free_path_along_best_axis_1e-16_ohm_m2": 18.8, "resistivity_times_mean_free_path_along_worst_axis_1e-16_ohm_m2": 268}, "ground_state": {"method": "r²SCAN", "program": "dft", "energy_above_hull_meV_per_atom": 49, "magnetic_order": "none"}, "notes_on_the_results": {"notes": ["The plasma frequency is 4.06 eV in the ab plane and 0.44 along c, with a root mean square of 3.32. On their own k-mesh, these sums have 0.38 states per eV and atom at the Fermi level.", "The resistivity times λ is 18.8 × 10⁻¹⁶ Ω m² in the ab plane and 268 along c, with a harmonic mean of 27.2."]}, "run_times": {"this_property": ["r²SCAN single point with band energies, 2 runs (6 atoms, 405 k-points): 18 s (bands at 64 k-points) and 27 s (bands at 135 k-points) on 4 vCPUs (AMD EPYC).", "r²SCAN single point with band energies, 5 runs (6 atoms, 405 k-points): from 10 s (bands at 312 k-points) to 16 s (bands at 728 k-points) on 16 vCPUs (AMD EPYC), summing to 64 s.", "BoltzTraP2, band interpolation and Boltzmann transport, 4 runs (6 atoms, 4 bands): from 5 s (64 irreducible k-points) to 8 s (728 irreducible k-points) on 4 vCPUs (AMD EPYC), summing to 24 s.", "Together these used 22 vCPU-minutes."]}}